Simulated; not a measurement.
{"formula": "Ba3Zn2In2", "space_group": "C2/m", "property": "Bader charges", "method": {"name": "r²SCAN, with Bader's analysis of the density", "program": "our DFT code", "known_error": "In our tests on over 100 crystals, our DFT code's and VASP's mean charges of an element differed by 0.01 e in the median, and by about 0.3 e at most, in perchlorates, where our DFT code's match a calculation with all the electrons."}, "notes": ["Sites are numbered by element in the order of the structure's list, and are given only where an element's atoms differ by 0.05 e or more.", "A Bader charge is not an oxidation state: in a salt it's usually smaller, and in an alloy it also counts how the atoms share the space.", "Our own script averages the atoms' charges, and gives any maximum of the density on a bond between two like atoms of a non-metal or metalloid to those atoms.", "Electrons between the atoms, as in an electride, count as an atom's unless the density has a maximum there."], "structure": {"cell": {"a": 13.387, "b": 4.475, "c": 9.044, "beta": 114.3}, "sites": [["Ba", "2a", 0, 0, 0], ["Ba", "4i", 0.1913, 0, 0.6524], ["Zn", "4i", 0.3004, 0, 0.0624], ["In", "4i", 0.4813, 0, 0.6623]], "relaxed_in": "r²SCAN", "starting_structure": "a calculated one from the Alexandria database"}, "values": {"mean_charges_e": {"Ba": 1.14, "Zn": -0.63, "In": -1.08}, "charges_of_unlike_sites_e": {"Ba1": 1.22, "Ba2": 1.1}, "mean_basin_volumes_Å3": {"Ba": 32.9, "Zn": 28.6, "In": 45.5}}, "ground_state": {"method": "r²SCAN", "program": "our DFT code", "energy_above_hull_meV_per_atom": 59, "magnetic_order": "none"}, "run_times": {"this_property": ["Our DFT code, r²SCAN single point with Bader charges (7 atoms, 432 k-points): 14 s on 16 vCPUs (AMD EPYC)."]}}